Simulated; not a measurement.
{"formula": "Sr4Sn4O11", "space_group": "Pm", "property": "Seebeck coefficient against doping and temperature", "of": {"carriers": "electrons"}, "method": {"name": "Boltzmann equation at a constant relaxation time, on r²SCAN's bands with spin–orbit coupling", "program": "The DFT code and BoltzTraP2 26.3.1", "known_error": "In our tests on 18 doped crystals with gaps under 1 eV in r²SCAN, it missed 76 measured coefficients by 24 μV/K in the median, and nine in ten by under 100."}, "notes": ["BoltzTraP2 interpolated the bands from 235 k-points that symmetry leaves distinct, and misses further points near the edges by about 1 meV.", "The undoped values hang on the gap, and the coefficient above all on the assumption that electrons and holes have the same relaxation time. At 300 K they hold only for a perfect crystal, since a real one's defects can outnumber so few carriers.", "Each mass is that of one parabolic band with as many electrons and the same conductivity or Seebeck coefficient. Those are of the electrons alone, and count the undoped crystal's own among them.", "The values without an axis are for grains of all orientations side by side. In so low a symmetry the axes are the conductivity's principal ones, which are found anew at each doping and temperature.", "While one sign of carrier conducts, the coefficient depends on how the relaxation time changes with energy, and not on its length. The second set of values has scattering in proportion to the density of states, which in doped crystals missed measurements by more, nearly always falling short, and sometimes had the wrong sign.", "The highest power factor is sought among the dopings of 10¹⁷ to 10²¹ per cm³ that give the coefficient the carriers' own sign, and leave the Fermi level within 0.5 eV of the gap.", "Doping only moves the Fermi level in the static crystal's bands, which is crude at 10²¹ per cm³. Phonon drag and polarons are left out, and whether the crystal can be so doped or so heated isn't calculated.", "The remaining notes are on the crystal's structure and ground state.", "The gap of an oxide of Zn, Cd, In or tetravalent Sn in r²SCAN is often half the real one."], "caution": "Some of these results are doubtful; see the notes after them.", "values": {"net_doping_per_cm3": [1e+18, 1e+19, 1e+20, 1e+21], "seebeck_coefficient_microvolt_per_K": {"300 K": [-369, -183, -54, null], "600 K": [-217, -250, -103, null], "900 K": [-147, -189, -140, null]}, "seebeck_coefficient_with_scattering_by_density_of_states_microvolt_per_K": {"300 K": [-319, -140, -30, null], "600 K": [-293, -211, -63, null], "900 K": [-221, -205, -93, null]}, "seebeck_coefficient_by_axis_microvolt_per_K": {"best conducting": {"300 K": [-367, -180, -51, null], "600 K": [-351, -257, -98, null], "900 K": [-285, -261, -135, null]}, "second": {"300 K": [-371, -186, -58, null], "600 K": [-105, -242, -108, null], "900 K": [-42, -123, -146, null]}, "third": {"300 K": [-372, -187, -58, null], "600 K": [-99, -242, -110, null], "900 K": [-46, -127, -148, null]}}, "conductivity_over_relaxation_time_1e18_per_ohm_m_s": {"300 K": [0.079, 0.77, 6.8, null], "600 K": [0.26, 0.77, 6.5, null], "900 K": [1.1, 1.3, 6.3, null]}, "conductivity_over_relaxation_time_by_axis_1e18_per_ohm_m_s": {"best conducting": {"300 K": [0.13, 1.3, 11, null], "600 K": [0.36, 1.2, 10, null], "900 K": [1.4, 1.9, 9.6, null]}, "second": {"300 K": [0.057, 0.56, 5.3, null], "600 K": [0.23, 0.59, 5.2, null], "900 K": [1.0, 1.2, 5.1, null]}, "third": {"300 K": [0.046, 0.46, 4.3, null], "600 K": [0.19, 0.48, 4.3, null], "900 K": [0.83, 0.96, 4.2, null]}}, "undoped_seebeck_coefficient_microvolt_per_K": {"300 K": -294, "600 K": -176, "900 K": -140}, "undoped_seebeck_coefficient_with_scattering_by_density_of_states_microvolt_per_K": {"300 K": -528, "600 K": -299, "900 K": -222}, "undoped_seebeck_coefficient_by_axis_microvolt_per_K": {"best conducting": {"300 K": -584, "600 K": -362, "900 K": -288}, "second": {"300 K": -74, "600 K": -38, "900 K": -31}, "third": {"300 K": -48, "600 K": -32, "900 K": -36}}, "undoped_conductivity_over_relaxation_time_1e18_per_ohm_m_s": {"300 K": 0.0044, "600 K": 0.23, "900 K": 1.0}, "undoped_conductivity_over_relaxation_time_by_axis_1e18_per_ohm_m_s": {"best conducting": {"300 K": 0.0059, "600 K": 0.3, "900 K": 1.3}, "second": {"300 K": 0.004, "600 K": 0.21, "900 K": 0.99}, "third": {"300 K": 0.0034, "600 K": 0.18, "900 K": 0.82}}, "undoped_carriers_of_each_sign_per_cm3": {"300 K": 4.3e+16, "600 K": 2.4e+18, "900 K": 1.2e+19}, "fermi_level_above_the_conduction_band_bottom_eV": {"300 K": [-0.05, 0.03, 0.19, null], "600 K": [-0.09, -0.02, 0.17, null], "900 K": [-0.07, -0.04, 0.15, null]}, "conductivity_mass_in_electron_masses": {"300 K": [0.36, 0.37, 0.42, null], "600 K": [0.39, 0.39, 0.43, null], "900 K": [0.42, 0.42, 0.45, null]}, "seebeck_mass_in_electron_masses": {"300 K": [0.38, 0.38, 0.4, null], "600 K": [0.39, 0.39, 0.4, null], "900 K": [0.4, 0.4, 0.41, null]}, "highest_power_factor_over_relaxation_time_1e10_W_per_m_K2_s": {"300 K": 2.7, "600 K": 7.2, "900 K": 13}, "doping_at_that_power_factor_per_cm3": {"300 K": 2e+19, "600 K": 6e+19, "900 K": 1e+20}, "seebeck_coefficient_at_that_power_factor_microvolt_per_K": {"300 K": -134, "600 K": -137, "900 K": -131}, "gap_of_these_bands_eV": 0.31}, "structure": {"cell": {"a": 5.796, "b": 7.876, "c": 5.824, "beta": 90.27}, "sites": [["Sr", "1a", 0, 0, 0], ["Sr", "1a", 0.4947, 0, 0.5038], ["Sr", "1b", 0.5007, 0.5, 0.5618], ["Sr", "1b", 0.9846, 0.5, 0.0569], ["Sn", "2c", 0.4938, 0.2506, 0.0311], ["Sn", "2c", 0.997, 0.26, 0.5311], ["O", "1a", 0.5684, 0, 0.0539], ["O", "1a", 0.9301, 0, 0.5417], ["O", "1b", 0.4169, 0.5, 0.0055], ["O", "2c", 0.2144, 0.2208, 0.2479], ["O", "2c", 0.2789, 0.213, 0.7504], ["O", "2c", 0.7117, 0.2925, 0.3091], ["O", "2c", 0.772, 0.2866, 0.8119]], "relaxed_in": "r²SCAN", "starting_structure": "a calculated one from the Open Quantum Materials Database"}, "ground_state": {"method": "r²SCAN", "program": "dft", "energy_above_hull_meV_per_atom": 84, "magnetic_order": "none"}, "notes_on_the_results": {"notes": ["The undoped crystal's own electrons and holes change the coefficient by 10 μV/K or more up to 10¹⁹ per cm³ at 600 K and up to 10¹⁹ at 900 K, and the second set's often at heavier doping and lower temperature too. Those values hang on the gap, and on giving electrons and holes the same relaxation time. r²SCAN usually makes a gap too narrow. HSE06 gives these bands a gap of 0.64 eV.", "The bands have a gap of 0.31 eV, against a gap of 0.30 eV without spin–orbit coupling.", "Within 0.3 eV of their bottom, the conduction bands have minima at the zone-boundary point k = (0, 0.5, 0) (one valley). Here k is in the reciprocal axes of the conventional cell. Valleys with a barrier of under 15 meV between them count as one.", "A null Seebeck coefficient at one doping is where the Fermi level would lie over 0.5 eV beyond the gap, which wasn't calculated."]}, "run_times": {"this_property": ["r²SCAN+SOC single point with band energies, 3 runs (19 atoms, 72 k-points): from 50 s (bands at 52 k-points) to 2.0 min (bands at 158 k-points) on 16 vCPUs (AMD EPYC), summing to 3.9 min.", "BoltzTraP2, band interpolation and Boltzmann transport (19 atoms, 4 bands, 235 irreducible k-points): 4 s on 4 vCPUs (AMD EPYC).", "BoltzTraP2, band interpolation and search for valleys (19 atoms, 4 bands, 235 irreducible k-points): 2 s on 4 vCPUs (AMD EPYC).", "Together these used 63 vCPU-minutes."]}}